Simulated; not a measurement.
{"formula": "SrInAlS4", "space_group": "Cmcm", "property": "refractive index and optical absorption", "method": {"name": "r²SCAN+rVV10 by independent particles, moved to HSE06's gap, without excitons, local fields, phonons or spin–orbit coupling", "program": "dft", "known_error": "In our tests on 54 crystals with direct gaps over 1.2 eV, it missed the refractive index measured below the gap by 3% on average, while Abbe numbers were about a quarter too high, and absorption near the edge was often only half the measured."}, "notes": ["The onsets share the error of HSE06's gap. In our tests on 150 semiconductors to which it gave 1 to 4 eV, HSE06 missed the measured gap by 0.3 eV on average, and was up to about 1 eV too narrow in ionic ones.", "The remaining notes are on the crystal's structure and ground state.", "The gap in r²SCAN+rVV10 is typically 20 to 30% too narrow, by our tests."], "structure": {"cell": {"a": 7.829, "b": 11.825, "c": 7.798}, "sites": [["Sr", "4a", 0, 0, 0], ["In", "4c", 0, 0.3578, 0.25], ["Al", "4c", 0, 0.6383, 0.25], ["S", "8f", 0, 0.2486, 0.518], ["S", "8g", 0.2196, 0.5122, 0.25]], "relaxed_in": "r²SCAN+rVV10", "starting_structure": "a calculated one from the Alexandria database"}, "values": {"refractive_index_at_long_wavelengths": 2.13, "electronic_permittivity": 4.54, "refractive_index_at_589_nm": 2.22, "refractive_index_at_589_nm_by_polarisation": {"along a": 2.14, "along b": 2.24, "along c": 2.26}, "birefringence_at_long_wavelengths": 0.103, "birefringence_at_589_nm": 0.121, "abbe_number": null, "onset_of_direct_absorption_at_1_per_μm_eV": 3.16, "onset_above_band_gap_eV": 0.56, "onset_of_direct_absorption_at_10_per_μm_eV": 4.23, "direct_absorption_at_589_nm_per_μm": 0, "efficiency_of_an_ideal_solar_cell_0.5_μm_thick_by_direct_absorption_percent": 3.3}, "ground_state": {"method": "r²SCAN+rVV10", "program": "dft", "energy_above_hull_meV_per_atom": 97, "magnetic_order": "none"}, "notes_on_the_results": {"notes": ["Every transition is moved up by 0.66 eV, which makes the least direct gap 2.59 eV, as in HSE06. That is also its band gap.", "The transition across r²SCAN+rVV10's least direct gap, at Γ, is forbidden or nearly so: its Kane energy 2|p|²/m is under 0.01 eV. The first transition at that point whose mean Kane energy is 1 eV or more lies 0.97 eV higher.", "Direct absorption that is under 1 per μm, but can still matter in a thick piece, begins at the least direct gap of 2.59 eV.", "Some polarisation reaches 1 per μm at 2.90 eV, and at 3.56 eV all of them do, a spread of 0.66 eV. By axis, it is first reached at 2.90 eV along a, 3.56 eV along b and 3.17 eV along c.", "Up to 10 eV, the mean ε₂, smoothed by 0.1 eV, has peaks of 5.0 at 5.6 eV, 7.4 at 7.0 eV and 7.1 at 7.8 eV.", "The mean index rises by 0.0701 from 656 to 486 nm, for an Abbe number of 17.3, which doesn't count, since the crystal absorbs at or near those wavelengths.", "Sunlight (AM1.5G) offers 5.1 mA/cm² above the band gap of 2.59 eV, of which a film 500 nm thick on a mirror, with no reflection at its front, absorbs 1.6. With only the radiative loss of a perfect absorber with that gap, a film's efficiency would be 3.3%."]}, "run_times": {"this_property": ["HSE06 single point with band energies (14 atoms, 36 k-points, bands at 2 k-points): 23 s on 16 vCPUs (AMD EPYC).", "r²SCAN+rVV10 single point with independent-particle optics, 2 runs (14 atoms, 48 k-points): 25 s (1 k-point for the optics, 35 empty bands) and 5.2 min (76 empty bands, k·p interpolation between the k-points) on 4 vCPUs (AMD EPYC).", "Together these used 29 vCPU-minutes."]}}